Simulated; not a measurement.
{"formula": "TaV2InC2", "space_group": "P6_3/mmc", "property": "magnetic ground state among collinear orders", "method": {"name": "r²SCAN", "program": "dft", "known_error": "On metals of V to Ni other than oxides and halides in our tests, it told rightly whether a magnet has a net moment or is an antiferromagnet in 82 of 96, made strong magnets' net moments 14% too large on average, and gave moments to 13 of 22 that have no magnetic order. Its competing phases and elements may have used any of our builds. Put on one zero, their energies agreed within 0.13 meV per atom in nine of ten, but about one magnetic run in fifty ended in another state."}, "notes": ["The moments are spins alone, and a site's is that within a sphere whose radius is about 0.4 of its atom's shortest bond.", "The values with spin–orbit coupling rest on a further run, with no atom moved and the spins started along c. All the others leave it out.", "Plain r²SCAN's moments in the antiferromagnetic metals that we tested were about right where the measured ones are large, but 1 to 2 μB too high where those are about 2 μB or less. Plain r²SCAN also gives moments, small or large, to many metals that have no magnetic order."], "caution": "Some of these results are doubtful; see the notes after them.", "structure": {"cell": {"a": 3.062, "c": 18.781}, "sites": [["Ta", "2a", 0, 0, 0], ["V", "4f", "1/3", "2/3", 0.1257], ["In", "2b", 0, 0, 0.25], ["C", "4f", "1/3", "2/3", 0.5722]], "relaxed_in": "r²SCAN", "starting_structure": "a calculated one, made by putting other elements into a structure from the Materials Project or the Crystallography Open Database and relaxing it with the learned potential PET-OMat"}, "values": {"magnetic_order": "antiferromagnetic", "kind_of_order_is_decided_in_this_method": true, "net_moment_μB_per_formula_unit": 0.0, "site_moments_μB": {"V": [0.58, -0.58]}, "with_spin_orbit": {"sizes_of_spin_moments_μB": {"V": 0.6}}, "without_it_on_the_same_k_points": {"sizes_of_spin_moments_μB": {"V": 0.6}}, "list_of_orders": [{"order": "the ground state's order (spins opposed in 2/3 of the V–V pairs at 3.06 Å, none at 4.66 Å and 2/3 at 5.04 Å)", "energy_meV_per_magnetic_atom": -14.5}, {"order": "spins opposed in 2/3 of the V–V pairs at 3.06 Å, none at 4.66 Å and 1/3 at 5.04 Å", "energy_meV_per_magnetic_atom": -9.8}, {"order": "parallel spins (0.3 μB on V)", "energy_meV_per_magnetic_atom": 0}, {"order": "spins opposed in none of the V–V pairs at 3.06 Å, all at 4.66 Å and none at 5.04 Å", "energy_meV_per_magnetic_atom": 2.0}]}, "ground_state": {"method": "r²SCAN", "program": "dft", "energy_above_hull_meV_per_atom": 8}, "notes_on_the_results": {"notes": ["By their coarse meshes of k-points, the list's energies can be several meV off.", "Spins are opposed in 2/3 of the V–V pairs at 3.06 Å. The spins form alternating (110) layers, 1.5 Å apart.", "This is the lowest state found from ten collinear starts. The list's distances and energies, per V, are from rougher runs with fewer k-points, on the structure relaxed from parallel spins. With the two compared states relaxed and with the full k-points, this state lies 16.1 meV per V below parallel spins. The list leaves out further states, from +6.2 up.", "In its magnetic order, a distortion shifts atoms by up to 0.01 Å, which is averaged out in the structure that is given."]}}